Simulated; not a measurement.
{"formula": "AgCuAl2S4", "space_group": "I-42m", "property": "large polarons", "method": {"name": "r²SCAN, by Fröhlich's model and Feynman's solution of it, from the band masses, the Born charges and the vibrations at Γ", "program": "dft", "known_error": "In our tests on six simple semiconductors and halides, the electrons' coupling lay within 20% of the value that follows from measurements in five (listed by Devreese, arXiv:cond-mat/0004497) and was half of it in CuCl (whose measured phonon we took from memory), and holes, edges of d or f bands and compounds of Pb, Bi or Po weren't tested."}, "notes": ["Masses are in electron masses, at the polar phonons' energy from each band edge, and α is the Fröhlich coupling. The model leaves out short-range forces, which can trap a carrier whatever its α.", "The remaining notes are on the crystal's structure and ground state.", "r²SCAN puts Cu's and Ag's filled d levels too high, so such a compound's gap is typically 0.6 to 1.1 eV too narrow, and can close."], "values": {"electron_frohlich_coupling": 0.404, "electron_polaron_binding_meV": 21, "electron_polaron_mass_m_e": 0.27, "hole_frohlich_coupling": 0.869, "hole_polaron_binding_meV": 44, "hole_polaron_mass_m_e": 1.5, "mean_longitudinal_polar_phonon_meV": 51}, "structure": {"cell": {"a": 5.307, "c": 11.192}, "sites": [["Ag", "2a", 0, 0, 0], ["Cu", "2b", 0, 0, 0.5], ["Al", "4d", 0, 0.5, 0.25], ["S", "8i", 0.2329, 0.2329, 0.3651]], "relaxed_in": "r²SCAN", "starting_structure": "a calculated one from the Alexandria database"}, "ground_state": {"method": "r²SCAN", "program": "dft", "energy_above_hull_meV_per_atom": 39, "magnetic_order": "none"}, "notes_on_the_results": {"notes": ["ε∞ is 5.64 and ε₀ is 7.78, and 1/ε∞ − 1/ε₀, as a mean over directions, is 0.0487. The longitudinal polar modes that screen most lie between 31 and 61 meV.", "Electrons, at Γ: the conductivity mass is 0.25, and α uses ⟨√m⟩² = 0.25. Summed over the polar modes, α is 0.40, and with a mean phonon of 51 meV the length √(ħ/2mω) is 17.2 Å. The polaron is bound by 20.5 meV, and its mass is 0.27.", "Holes, at Γ: the conductivity mass is 1.3, and α uses ⟨√m⟩² = 1.1, over 2 bands. Summed over the polar modes, α is 0.87, and with a mean phonon of 51 meV the length √(ħ/2mω) is 8.1 Å. The polaron is bound by 44.4 meV, and its mass is 1.5. By direction and band, the masses run from about 0.36 to 5.1 or more, so one mass stands for them only roughly."]}, "run_times": {"this_property": ["r²SCAN DFPT Γ-point phonons, permittivity and Born charges with their ground state (8 atoms, 5×5×5 k-mesh, further k-points of its own for the field's response): 32 s on 16 vCPUs (AMD EPYC).", "r²SCAN single point with band energies, 2 runs (8 atoms, 75 k-points): 8 s (bands at 14 k-points) and 9 s (bands at 49 k-points) on 4 vCPUs (AMD EPYC).", "Together these used 9.7 vCPU-minutes."]}}